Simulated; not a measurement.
{"formula": "Bi2Te2O7", "space_group": "C2/m", "property": "electronic permittivity and Born charges", "method": {"name": "HSE06 perturbation theory, with the ions held, on the structure from r²SCAN", "program": "dft", "known_error": "In our tests of HSE06 on 19 crystals without moments, the electronic permittivity was typically 2% from the measured one, and at worst 35% too low."}, "notes": ["The indices and the reflectance, at normal incidence, hold well below the gap and above the vibrations, and the polarisability is by Clausius and Mossotti's relation. A single permittivity is a mean over directions, and the single index and the reflectance follow from the mean electronic permittivity. The principal indices are listed lowest first, and the birefringence is their spread.", "Tensors have x along a and y in the plane of a and b, and a Born tensor is that of the atom at its site's listed position, with a row for each direction of the field. An element's sites are numbered in the structure's order.", "The values leave out spin–orbit coupling.", "The remaining notes are on the crystal's structure and ground state.", "With spin–orbit coupling a gap in r²SCAN is usually too narrow, so it needn't be nearer the real one than the gap without."], "caution": "Some of these results are doubtful; see the notes after them.", "values": {"electronic_permittivity": 4.47, "refractive_index": 2.11, "principal_refractive_indices": [1.947, 2.075, 2.304], "birefringence": 0.357, "reflectance_below_the_gap": 0.128, "electronic_polarisability_Å3_per_formula_unit": 23.7, "electronic_permittivity_tensor": [[4.92, 0, 0.66], [0, 4.3, 0], [0.66, 0, 4.18]], "born_charges_e": [{"site": "Bi", "mean": 4.05, "tensor": [[4.78, 0, 0.74], [0, 3.69, 0], [0.24, 0, 3.68]]}, {"site": "Te", "mean": 4.29, "tensor": [[5.15, 0, 1.64], [0, 3.77, 0], [1.95, 0, 3.94]]}, {"site": "O1", "mean": -2.78, "tensor": [[-5.52, 0, -0.98], [0, -1.05, 0], [-2.7, 0, -1.76]]}, {"site": "O2", "mean": -2.47, "tensor": [[-2.27, 0, -1.1], [0, -2.67, 0], [-0.56, 0, -2.48]]}, {"site": "O3", "mean": -2.24, "tensor": [[-2.45, -0.08, -0.39], [0.64, -2.13, -1.18], [-0.14, -0.64, -2.13]]}]}, "structure": {"cell": {"a": 8.161, "b": 7.837, "c": 5.853, "beta": 98.38}, "sites": [["Bi", "4g", 0, 0.277, 0], ["Te", "4i", 0.2463, 0, 0.5756], ["O", "2c", 0, 0, 0.5], ["O", "4i", 0.4999, 0, 0.2273], ["O", "8j", 0.2331, 0.1877, 0.7768]], "relaxed_in": "r²SCAN", "starting_structure": "a calculated one from the Alexandria database"}, "ground_state": {"method": "r²SCAN", "program": "dft", "energy_above_hull_meV_per_atom": 52, "magnetic_order": "none"}, "notes_on_the_results": {"notes": ["The structure's stability wasn't tested in HSE06. In r²SCAN a vibration at Γ is imaginary, at 63i cm⁻¹.", "The remaining notes are on the crystal's structure and ground state.", "The crystal lies 52 meV per atom above another structure of this formula, one from the Materials Project in space group Pbcn.", "Without spin–orbit coupling, a wide gap in r²SCAN of an oxide of Bi is typically within about 10% of the measured edge of absorption."]}, "run_times": {"this_property": ["HSE06 single point (11 atoms, 18 k-points): 9 s on 16 vCPUs (AMD EPYC).", "HSE06 DFPT permittivity and Born charges with their ground state (11 atoms, 18 k-points, further k-points of its own for the field's response): 81 s on 16 vCPUs (AMD EPYC).", "Together these used 24 vCPU-minutes."]}}